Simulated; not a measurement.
{"formula": "OsOCl2", "space_group": "Immm", "property": "effective masses", "method": {"name": "r²SCAN+rVV10 without spin–orbit coupling or phonons, as the bare bands' conductivity masses, averaged over each edge's carriers at 300 K", "program": "The DFT code and BoltzTraP2 26.3.1", "known_error": "We have no test on magnets, whose masses depend strongly on the functional."}, "notes": ["The layers lie in the ab plane.", "A carrier's mass is the harmonic mean over directions.", "The distance to the next band is the least at one k-point, among the states within 0.1 eV of the edge.", "Spin–orbit coupling on its heavy atoms can change the masses markedly.", "The moments are held in their order, which a real crystal may have lost at 300 K. Another order, even of nearly the same energy, can halve or double a heavy mass.", "The remaining notes are on the crystal's structure and ground state.", "Without a U, the gap in r²SCAN+rVV10 of a compound with moments on an open d shell can be several times too narrow.", "The magnetic orders were compared without spin–orbit coupling, which is strong on Os, and can change which is lowest.", "r²SCAN+rVV10 can choose the wrong magnetic order, or give one to a crystal that really has none."], "caution": "Some of these results are doubtful; see the notes after them.", "values": {"electron_mass_mₑ": 0.33, "electron_masses_by_direction_mₑ": {"along b": 0.11, "along a": 12, "along c": 19}, "electron_mass_within_layers_mₑ": 0.22, "electron_density_of_states_mass_mₑ": 4.0, "effective_density_of_conduction_states_at_300_K_per_cm3": 2e+20, "distance_to_the_next_conduction_band_of_its_spin_eV": 0.0, "hole_mass_mₑ": 0.37, "hole_masses_by_direction_mₑ": {"along b": 0.13, "along a": 10, "along c": 28}, "hole_mass_within_layers_mₑ": 0.25, "hole_density_of_states_mass_mₑ": 4.8, "effective_density_of_valence_states_at_300_K_per_cm3": 2.6e+20, "distance_to_the_next_valence_band_of_its_spin_eV": 0.0}, "structure": {"cell": {"a": 3.59, "b": 3.694, "c": 10.991}, "sites": [["Os", "2a", 0, 0, 0], ["O", "2d", 0.5, 0, 0.5], ["Cl", "4j", 0.5, 0, 0.1435]], "relaxed_in": "r²SCAN+rVV10", "starting_structure": "a calculated one from the Materials Project"}, "ground_state": {"method": "r²SCAN+rVV10", "program": "dft", "energy_above_hull_meV_per_atom": 0, "magnetic_order": "antiferromagnetic"}, "notes_on_the_results": {"notes": ["The gap of these bands, 0.64 eV, is well under HSE06's, 1.84, so a light band's mass is probably too light.", "The magnetic cell is twice as large as the crystal's primitive cell. That folds the bands, so the next band can be the same one, brought from another wavevector.", "The interpolation failed our checks on a uniform k-mesh of 384 points, so these masses are from one of 972, with any finer points near the band edges.", "The remaining notes are on the crystal's structure and ground state.", "By the formula's charges, its Os has four 5d electrons, and in an octahedron spin–orbit coupling usually leaves such an ion with no moment (J = 0). So the real crystal may well have no moments on Os, and no order of them. In our tests K₂OsBr₆ and Ba₂YIrO₆ kept their moments even with the coupling, though both are really non-magnetic (Warzanowski et al., doi:10.1103/PhysRevB.108.125120, 2023; and Hammerath et al., arXiv:1707.06027, 2017)."]}, "run_times": {"this_property": ["r²SCAN+rVV10 single point with band energies, 12 runs (8 atoms, 288 k-points, spin-polarised): from 8 s (bands at 2 k-points) to 23 s (bands at 738 k-points) on 16 vCPUs (AMD EPYC), summing to 3.0 min.", "BoltzTraP2, band interpolation and Boltzmann transport (8 atoms, 8 bands, 626 irreducible k-points): 12 s on 4 vCPUs (Intel Xeon).", "BoltzTraP2, band interpolation and Boltzmann transport (8 atoms, 8 bands, 1,750 irreducible k-points): 31 s on 32 vCPUs (AMD EPYC).", "Together these used 65 vCPU-minutes."]}}